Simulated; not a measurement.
{"step": "RuCl4* + AlH2* → AlH2Cl* + RuCl3*", "face": "RuAl(100)", "about": "Part of a network of reactions for the thermal atomic layer deposition of RuAl on itself. The slab was cut from the crystal at rev-vdW-DF2's lattice (a = 2.993 Å), and is 8.8 Å thick, with its lowest 57% of atoms held and Al outermost. In rev-vdW-DF2 it had the lowest surface energy of 8 endings of 5 low-index faces that aren't polar, each in its smallest cell, at chemical potentials midway between those of the film's equilibria with its two neighbouring solids. In rev-vdW-DF2's tests of this slab with Cl, CO and an adatom, a finer k-mesh than the energies' moved an energy of adsorption by up to 0.02 eV (0.9%), a wider cell (where the site was the same) by 0.02 eV (0.9%), and more held layers by 0.02 eV (1.2%), where the percentages are of those energies' mean size.", "method": "Plane-wave PAW DFT in our DFT code. rev-vdW-DF2 made the structures and vibrations, from starts that learned potentials proposed, and r²SCAN+rVV10, optB88-vdW and RPBE are single points on those structures. optB88-vdW is close kin to rev-vdW-DF2, so their agreement shows little, and RPBE has no dispersion, so it binds large fragments too weakly. A star marks what is adsorbed. Each fragment is alone in its cell on a clean face, where a film that grows is crowded and rough. Energies are electronic, with no zero-point energy unless they say so. The slab is Al48Ru36, with its lowest 48 atoms held, in a cell of 1.07 nm² by 25 Å, with a dipole correction. Its k-mesh is 2×2 shifted for structures and 3×3 for energies, which are extrapolated from a Gaussian smearing of 0.2 eV. Each energy had a search for lower electronic states. rev-vdW-DF2's also tested for a magnet, and the other methods have spin only where it found one. Wavenumbers are with the slab held still, so by the reduced mass the stretch of a bond to one of its atoms is too low, by up to about half where that atom is much the lighter. Reactants and products are each at their lowest found, and apart, from runs that aren't among those timed here. For a metal complex that any cycle doses, a whole silane, H2, O2, O3 and N2O, that is only among the forms in which it lands from the gas. Atoms count as bonded within 1.22 times the sum of their covalent radii plus 0.1 Å, and hollows of different stacking aren't told apart.", "search": "The learned potential PET-MAD began 18 scans and 40 guesses with the bonds half made, and refined the lowest, which it also tried at 24 other places. Another learned potential climbed from 32 copies of the lowest tops. DFT tried 1 of the lowest paths, and a lower one may exist. Moves between sites and conformers are taken to be faster than the step. One calculator jumped between all these structures, which is the likely cause of any warning on its trajectory's energy.", "known_errors": ["Against 15 barriers of small molecules on Ru, Rh, Ir and NiAl, derived from measurements (three are those of functionals that match molecular beams, one of them RPBE), the mean absolute error was 0.41 eV (46% of the mean size) in rev-vdW-DF2, 0.50 (55%) in r²SCAN+rVV10, 0.35 (39%) in optB88-vdW and 0.16 (18%) in RPBE. On average rev-vdW-DF2 put the 7 from the gas 0.56 eV (77%) too low, the 5 splittings on the surface 0.29 eV (31%) too low and the 3 recombinations 0.28 eV (22%) too high. In rev-vdW-DF2, 29 differences between them of over 0.2 eV (0.87 on average) were 58% off, and 86% had the right sign. So rev-vdW-DF2 missed our pass mark (0.2 eV and 25%, with differences under 50% off and 85% right in sign). RPBE met it. Trends between faces are barely tested. No measured case had a halogen, a precursor or a large ligand, or was on Mo or a silicide.", "In all 26 whole reactions that were checked against tabulated enthalpies (of metal halides, carbonyls and RuO₄), all four methods put the way from the gaseous precursor to the film too far uphill, by a mean 1.6 to 1.9 eV a molecule (47% to 57% of the mean size). Their spread doesn't show this error, and how it's shared among the steps is unknown.", "A random 162 steps were searched again on PET-MAD alone, about three times as hard and from another seed. In rev-vdW-DF2 its top was over 0.1 eV lower (about 14% of a typical barrier) in 24, and that much higher in 11. Only 10 of the lower ones were converged saddles that lead to the products, and those were at most 0.5 eV lower.", "As a test of the program alone, VASP made r²SCAN+rVV10 single points on the same structures for 1099 steps of smaller fragments without spin. Its barriers differed from our DFT code's by a mean 0.004 eV (0.6% of their mean size), and by at most 0.03."], "outcome": "The top is a saddle that was converged on DFT's forces, with a negative curvature along its mode. DFT relaxations from its two sides gave the structures before and after it. Those could stop at 0.05 eV/Å, so either may be a shelf and no true minimum.", "top_above_the_reactants_eV": {"rev-vdW-DF2": 0.74, "r²SCAN+rVV10": 0.77, "optB88-vdW": 0.69, "RPBE": 0.88, "range": "0.19 eV, 25% of their mean size (0.08 eV without RPBE)"}, "reaction_energy_eV": {"rev-vdW-DF2": -0.42, "r²SCAN+rVV10": -0.48, "optB88-vdW": -0.46, "RPBE": -0.63, "range": "0.21 eV, 42% of their mean size (0.06 eV without RPBE)", "signs": "agree"}, "rates": {"about": "By transition-state theory, at kT/h over the highest in free energy of the top and the two sides, with no tunnelling, diffusion or count of equivalent paths. Where two fragments meet, a constant is per site, and is to be multiplied by both coverages. The adsorbate's atoms vibrate harmonically on a rigid slab, with imaginary modes and those under 50 cm⁻¹ raised to that, which understates the entropy of what is loosely bound.", "°C": [200, 300, 400], "forward": {"rev-vdW-DF2_zero_point_change_to_the_top_eV": -0.01, "rev-vdW-DF2_prefactor_over_the_top_at_300_°C_per_s": "5.5e+12", "log10_rate_constant_per_s": {"rev-vdW-DF2": [5.0, 6.3, 7.3], "r²SCAN+rVV10": [4.6, 6.1, 7.1], "optB88-vdW": [5.5, 6.8, 7.7], "RPBE": [3.4, 5.1, 6.2], "range": [2.1, 1.7, 1.5], "range_without_RPBE": [0.9, 0.7, 0.6]}}, "backward": {"rev-vdW-DF2_zero_point_change_to_the_top_eV": -0.02, "rev-vdW-DF2_prefactor_over_the_top_at_300_°C_per_s": "6.3e+11", "log10_rate_constant_per_s": {"rev-vdW-DF2": [-0.4, 1.8, 3.3], "r²SCAN+rVV10": [-1.3, 1.0, 2.6], "optB88-vdW": [-0.3, 1.8, 3.3], "RPBE": [-4.1, -1.3, 0.7], "range": [3.8, 3.1, 2.6], "range_without_RPBE": [1.0, 0.8, 0.7]}}}, "in_rev-vdW-DF2": {"apart": {"RuCl4*": "Ru to 4 Al; Cl to 1 Al (×4)", "AlH2*": "Al to 4 Al and 1 Ru; H to 1 Al (×2)", "AlH2Cl*": "Al to 4 Al and 1 Ru; H to 1 Al (×2)", "RuCl3*": "Ru to 4 Al and 1 Ru; Cl to 1 Al (×3)"}, "along_the_path": {"before": {"eV_against_the_top_on_the_structures_mesh": -0.57, "parting_Ru1–Cl2_Å": 2.4, "forming_Cl2–Al6_Å": 4.49, "bonded": "Ru to 4 Al; Cl to 1 Al (×4); Al to 4 Al and 1 Ru; H to 1 Al (×2)"}, "top": {"eV_against_the_top_on_the_structures_mesh": 0.0, "parting_Ru1–Cl2_Å": 3.03, "forming_Cl2–Al6_Å": 3.16, "bonded": "Ru to 2 Al; Cl to 1 Al (×4); Al to 4 Al and 1 Ru; H to 1 Al (×2)"}, "after": {"eV_against_the_top_on_the_structures_mesh": -1.01, "parting_Ru1–Cl2_Å": 5.25, "forming_Cl2–Al6_Å": 2.22, "bonded": "Ru to 4 Al and 1 Ru; Cl to 1 Al (×4); Al to 4 Al and 1 Ru; H to 1 Al (×2)"}}, "at_the_top": {"bonds_to_the_slab_Å": {"Ru1–Al(s)": [2.48, 2.53], "Cl2–Al(s)": [2.35], "Cl3–Al(s)": [2.27], "Cl4–Al(s)": [2.29], "Cl5–Al(s)": [2.4], "Al6–Al(s)": [2.65, 2.68, 2.73, 2.92], "Al6–Ru(s)": [2.9], "H7–Al(s)": [1.75], "H8–Al(s)": [1.8]}, "own_bonds_Å": {"Ru1–Cl3": 2.49, "Ru1–Cl4": 2.43, "Ru1–Cl5": 2.37, "Al6–H7": 1.74, "Al6–H8": 1.74}, "bader_charge_e": -3.71, "bader_charges_e": {"Ru1": -0.15, "Cl2": -0.78, "Cl3": -0.71, "Cl4": -0.72, "Cl5": -0.67, "Al6": 0.98, "H7": -0.83, "H8": -0.82}, "work_function_eV": {"clean": 3.36, "with_it": 4.77}, "d_band_centre_of_the_bonded_atoms_when_clean_eV": -1.24, "moment_of_the_cell_μB": 0.49, "largest_move_of_a_slab_atom_Å": 0.18, "wavenumbers_cm-1": "135i 36 63 74 106 129 140 152 162 162 176 199 213 223 225 242 250 301 570 697 1086 1204 1291 1327", "structure_Å": "Ru1 0.00 0.00 1.94; Cl2 2.60 1.51 2.30; Cl3 -2.32 -0.80 2.40; Cl4 0.52 -2.34 2.33; Cl5 -0.69 2.22 2.37; Al6 5.46 2.75 1.76; H7 7.18 3.01 1.80; H8 5.67 1.03 1.88; Al(s) -0.90 1.48 0.10; Al(s) 1.60 -0.20 0.05; Al(s) 3.11 2.23 0.12; Al(s) -2.56 -1.01 0.16; Al(s) -0.04 -2.71 0.14; Ru(s) 5.29 2.68 -1.13; Al(s) 5.73 0.58 0.14; Al(s) 4.84 4.79 0.13; Al(s) 7.48 3.12 0.08"}}, "doubts": ["Some of these results are doubtful; see the notes after them."], "notes_on_the_results": {"doubts": ["RuCl3* is 0.34 eV higher in rev-vdW-DF2 in the lowest pose found with no bond past the usual limit."]}, "run_times": ["a search for a fragment's poses with the learned potential PET-MAD (89 atoms): 289 s on 16 vCPUs (AMD EPYC).", "a search for a step's saddles with the learned potential PET-MAD (92 atoms): 2,007 s on 16 vCPUs (AMD EPYC).", "rev-vdW-DF2 search for a saddle and its ends in our DFT code, with the learned potential PET-MAD choosing the steps (92 atoms): 1,119 s on 16 vCPUs (AMD EPYC).", "rev-vdW-DF2 relaxation of a slab in our DFT code (84 atoms): 28 s on 16 vCPUs (AMD EPYC).", "rev-vdW-DF2 single point on a slab in our DFT code, with a search for lower electronic states, 3 runs (84 to 92 atoms): 19 to 302 s each on 16 vCPUs (AMD EPYC).", "r²SCAN+rVV10 single point on a slab in our DFT code, with a search for lower electronic states, 2 runs (84 to 92 atoms): 89 to 459 s each on 16 vCPUs (AMD EPYC).", "optB88-vdW single point on a slab in our DFT code, with a search for lower electronic states, 2 runs (84 to 92 atoms): 42 to 320 s each on 16 vCPUs (AMD EPYC).", "RPBE single point on a slab in our DFT code, with a search for lower electronic states, 2 runs (84 to 92 atoms): 21 to 267 s each on 16 vCPUs (AMD EPYC).", "searches for saddles and their ends with a learned potential, and not DFT (92 atoms): 35 s on one shared H100.", "rev-vdW-DF2 force constants of an adsorbate by finite differences in our DFT code, 2 runs (92 atoms): 531 to 630 s each on 16 vCPUs (AMD EPYC)."]}